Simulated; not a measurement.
{"formula": "Y4RhIn", "space_group": "C2/c", "property": "plasma frequency and Fermi velocity", "method": {"name": "r²SCAN", "program": "The DFT code and BoltzTraP2 26.3.1", "known_error": "In our tests on 28 metals, its plasma frequencies missed the measured ones by 13% in the median and were mostly too high, most of all in the magnets Fe and FeSn, at 1.7 and 2.6 times the measured."}, "notes": ["BoltzTraP2 interpolated the bands from 3807 irreducible k-points. The sums over the Fermi surface are at 300 K, without spin–orbit coupling. The plasma frequency is Drude's, unscreened. All electrons are taken to have one mean free path λ, which isn't calculated. Correlations that make electrons heavier are left out.", "These are the figures of the magnetic order that is given, and can change much with that order."], "caution": "The crystal's structure or ground state is in some doubt; see the notes after the results.", "structure": {"cell": {"a": 8.785, "b": 12.965, "c": 6.143, "beta": 107.31}, "sites": [["Y", "8f", 0.1092, 0.168, 0.0464], ["Y", "8f", 0.2121, 0.4213, 0.394], ["Rh", "4e", 0, 1.0007, 0.25], ["In", "4e", 0, 0.625, 0.25]], "relaxed_in": "r²SCAN", "starting_structure": "a calculated one from the Alexandria database"}, "values": {"plasma_frequency_eV": 1.98, "rms_fermi_velocity_1e5_m_per_s": 2.35, "resistivity_times_mean_free_path_1e-16_ohm_m2": 31.6, "lowest_plasma_frequency_eV": 1.8, "highest_plasma_frequency_eV": 2.27, "resistivity_times_mean_free_path_along_best_axis_1e-16_ohm_m2": 24.5, "resistivity_times_mean_free_path_along_worst_axis_1e-16_ohm_m2": 37.7, "spin_polarisation_of_current_percent": 1}, "ground_state": {"method": "r²SCAN", "program": "dft", "energy_above_hull_meV_per_atom": 78, "magnetic_order": "ferromagnetic", "kind_of_order_is_decided_in_this_method": false}, "notes_on_the_results": {"notes": ["The plasma frequency is 2.27 eV at 7° from c, 1.82 at 7° from the normal to the bc plane and 1.80 along b, with a root mean square of 1.98.", "The resistivity times λ is 24.5 × 10⁻¹⁶ Ω m² at 4° from c, 36.2 at 4° from the normal to the bc plane and 37.7 along b, with a harmonic mean of 31.6.", "The mean plasma frequency is 1.40 eV for the majority spin and 1.39 eV for the minority spin, which add in squares. In these sums the two spins have 0.42 and 0.34 states per eV and atom, with root-mean-square velocities of 2.25 and 2.47 × 10⁵ m/s. With one relaxation time, the current's spin polarisation is 1%, in favour of the majority spin.", "The remaining notes are on the crystal's structure and ground state.", "The crystal lies 78 meV per atom above another structure of this formula, one built by analogy with a form of Tb₄RhIn, in space group F-43m.", "The magnetic order is undecided, since a rougher run with opposed spins, which are slight within the atomic spheres, ended near or below parallel spins and wasn't followed up. DFT often gives a metal weak moments that the real one lacks, so this one's may not be real."]}, "run_times": {"this_property": ["r²SCAN single point with band energies, 15 runs (12 atoms, 288 k-points, spin-polarised): from 2.0 min (bands at 320 k-points) to 3.8 min (bands at 706 k-points) on 16 vCPUs (Intel Xeon), summing to 42 min.", "BoltzTraP2, band interpolation and Boltzmann transport, 4 runs (12 atoms): from 5 s (16 bands, 76 irreducible k-points) to 13 s (17 bands, 1,412 irreducible k-points) on 4 vCPUs (AMD EPYC), summing to 28 s.", "BoltzTraP2, band interpolation and Boltzmann transport (12 atoms, 17 bands, 3,807 irreducible k-points): 36 s on 32 vCPUs (AMD EPYC).", "Together these used 12 vCPU-hours."]}}